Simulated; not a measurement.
{"material": "amorphous SiO₂/largely crystalline HfO₂ with an oxide layer of 50% Al and 50% Ho, at 10.9×10¹⁴ cations/cm²", "family": "thinner and thicker dipole layers between amorphous silica and largely crystalline hafnia", "design": {"dopant": "Al", "codopant": "Ho", "share": 50, "cations": 12}, "added_cations_1e14_per_cm2": {"Al": 5.44, "Ho": 5.44}, "method": "Learned potentials made this structure. NEP89 quenched the two films, and PET-MAD relaxed them, and then, with every mass set to 25 u, melted the middle of the stack at 5000 K, held it at 3200 K for 4.5 ps, cooled it to 1400 K in 9 ps and then to 100 K, and relaxed it. r²SCAN in our DFT code at 500 eV (PAW, Γ point, dipole correction) then relaxed it for up to 12 steps, towards 0.12 eV/Å. Atoms tagged 0 stayed where the potentials put them, and those tagged 2 moved as one body. The undoped stacks' and crystalline oxides' values were calculated beforehand in our DFT code, with the same PAW files. A threshold shift is the vacuum step of a blank, which is the same stack with a layer of HfO₂, less this stack's. The learned potential is poor for open 4f shells, so it melted Y in place of Ho, and only the DFT relaxation tells the two apart. There Ho is trivalent, with its 4f electrons held in the core, so their levels are left out of the gap. The blank's layer has as many cations as this one. What HSE06 adds to the blank is taken from a blank with eight. No cell was tested for whether bonds still join the silica to the hafnia.", "check_against_measurements": "At this dose the method failed its check. With La, Al and Y, mean shifts from the blank were 0.37 V off, where predicting no shift gives 0.29, though the three came out in the measured order. From the stack with no layer, which wasn't the check's zero, they were 0.20 V off. The measured values were interpolated or scaled from other doses, and the other elements and quantities are unchecked at this one. Measured with Al alone, in other stacks: +40 mV for each 10¹⁴/cm² (Suarez-Segovia et al., IEEE Electron Device Letters), and +0.12 V for 0.56 nm of its oxide (Zheng et al., IEEE Transactions on Electron Devices, 2022). No measured shift was compared for Ho.", "limits": "There is no silicon channel, gate metal or fixed charge, and the layer was put at the interface by hand. The potentials have no explicit long-range electrostatics. PET-MAD's energies favour large dipoles more than r²SCAN's do, so it probably exaggerates differences between layers. The slab's free faces can set its gap. The melt's height is fixed by an assumed volume for each oxide, which the added thickness mostly repeats.", "note": "This is one small glass. Its step scatters from glass to glass by 0.6 to 1.2 V, depending on the layer, so only the mean of many is a prediction. A state's shares are as our DFT code divides it among the atoms, and another division would give other shares.", "caution": "Some of these results are doubtful; see the notes after them.", "zero_of_the_shifts": "The blank only adds HfO₂ to HfO₂, which should shift nothing, yet its vacuum step lies 0.41 ± 0.05 V from that of the stack with no layer, for an unknown cause. So the zero of these shifts is unsure by about that much, and those from the blank were mostly more negative than the measured ones. This layer's mean shift is negative from the blank and positive from the stack with no layer, so the calculation doesn't show which way it moves a threshold.", "threshold_shift_of_all_cells_V": {"mean": -0.282, "standard_error": 0.087, "cells": 128, "mean_from_the_stack_with_no_layer": 0.128}, "r2SCAN": {"vacuum_step_hafnia_less_silica_eV": -0.627, "slab_gap_eV": 4.45, "highest_filled_state_shares": {"Si": 0.0, "O": 0.94, "Hf": 0.03, "Al": 0.0, "Ho": 0.02}, "lowest_empty_state_shares": {"Si": 0.04, "O": 0.53, "Hf": 0.35, "Al": 0.03, "Ho": 0.05}, "threshold_shift_V": -0.721, "largest_force_left_eV_per_angstrom": 0.08, "dopants": {"Al": {"effective_coordination_number": 4.17, "oxygen_bond_angstrom": 1.795, "share_of_its_oxygens_on_Si": 0.43, "share_of_its_oxygens_on_Hf": 0.43}, "Ho": {"effective_coordination_number": 5.32, "oxygen_bond_angstrom": 2.264, "share_of_its_oxygens_on_Si": 0.21, "share_of_its_oxygens_on_Hf": 0.64}}, "Si_O_Si_bridges": 42, "oxygens_on_one_Si": 12, "O_O_bonds": 0}, "structure_from_the_learned_potentials": {"cell_angstrom": [10.5, 10.5, 30.0], "elements": "Si O Si Si Si O O O O Si O O Si O O O O O Si O O Si O O Si Si O Si O Si O O O O Si O O Si O Si O O O Si Si O Si Si Si O Si O O O Si O O O O O O O O Si O O O O O Si O O O Hf Hf Hf Hf Hf Hf O Hf O Hf O O O O O Hf Hf O O O O Hf O O O Hf O O O O O Hf O O O O Hf Hf Hf Hf O O O O O O O O Hf O Hf O O O Hf O O O O Hf O O O O Hf O Hf O O Hf O O Al Al O Al O Ho O Ho O O Ho O O Ho O O Al O Ho Al O O O O O O Ho O Al", "tags": "111101100011101111100011001001100010010001111001001111000110010000110111121221211111212122211222211112121211212212112211112112211122112222221222111111111111111111111111111111", "positions_angstrom": [[0.761, 2.718, 12.866], [8.606, 10.292, 11.954], [8.952, 8.683, 12.066], [2.152, 7.061, 9.448], [8.864, 7.868, 6.365], [10.432, 1.68, 11.916], [1.256, 5.76, 9.902], [5.533, 2.681, 6.703], [7.373, 4.471, 6.063], [2.384, 2.802, 8.918], [3.069, 9.935, 12.418], [9.472, 4.25, 10.323], [5.592, 6.781, 11.011], [10.433, 10.126, 8.594], [4.0, 9.725, 10.02], [8.855, 1.273, 9.788], [8.893, 8.047, 10.566], [3.322, 1.772, 9.741], [7.858, 7.462, 9.419], [9.747, 3.645, 5.414], [7.304, 3.575, 8.507], [9.928, 2.061, 5.794], [6.378, 7.81, 10.0], [1.568, 10.126, 14.544], [4.35, 5.27, 8.823], [6.373, 3.944, 7.213], [2.17, 8.034, 10.739], [0.784, 9.171, 7.581], [3.167, 4.187, 8.703], [4.298, 6.096, 14.991], [1.029, 4.102, 12.015], [6.188, 0.344, 5.684], [8.029, 0.079, 7.529], [1.421, 7.861, 8.267], [0.588, 4.398, 10.488], [2.064, 2.247, 7.455], [4.922, 0.519, 8.037], [6.238, 1.687, 12.033], [10.311, 8.581, 6.444], [8.949, 4.845, 6.196], [3.718, 6.763, 8.902], [4.367, 5.039, 13.757], [10.296, 8.519, 12.905], [8.521, 4.539, 9.048], [4.524, 0.683, 9.597], [1.906, 10.106, 6.898], [2.13, 1.106, 6.322], [8.98, 1.285, 11.381], [5.07, 1.144, 6.536], [5.334, 5.141, 7.554], [3.442, 8.878, 11.264], [7.692, 8.34, 13.141], [5.731, 1.118, 10.585], [7.794, 5.873, 9.518], [7.746, 10.481, 5.924], [3.649, 1.097, 5.738], [9.071, 6.394, 5.69], [5.112, 5.361, 10.289], [6.293, 0.541, 13.164], [9.815, 1.931, 7.423], [0.899, 1.515, 5.323], [3.876, 0.768, 14.609], [9.45, 4.824, 7.752], [9.256, 0.728, 8.362], [8.181, 7.773, 7.85], [7.981, 8.925, 5.484], [6.456, 6.123, 12.244], [5.386, 2.961, 12.472], [8.751, 1.072, 5.206], [2.652, 0.399, 13.628], [4.498, 7.736, 11.731], [1.029, 3.09, 9.659], [2.062, 2.9, 16.945], [7.004, 9.159, 24.364], [5.175, 7.202, 19.576], [8.754, 6.575, 23.265], [5.251, 1.323, 23.263], [3.575, 4.608, 20.752], [5.251, 6.572, 23.267], [5.834, 6.914, 14.939], [8.948, 3.393, 18.376], [7.029, 0.576, 18.573], [7.141, 10.479, 20.471], [8.786, 2.301, 16.687], [1.75, 10.454, 24.734], [8.702, 1.096, 21.179], [0.006, 5.166, 22.786], [1.696, 3.841, 20.785], [0.003, 9.162, 24.365], [1.751, 6.573, 23.27], [10.499, 10.416, 22.781], [5.238, 6.064, 21.226], [3.196, 0.929, 18.894], [3.5, 10.411, 22.779], [0.002, 3.909, 24.367], [7.003, 2.436, 22.975], [1.75, 2.76, 24.791], [5.265, 3.51, 20.843], [6.183, 8.214, 16.502], [0.427, 4.142, 18.708], [7.275, 4.689, 14.017], [8.753, 8.01, 24.792], [5.239, 0.736, 20.853], [5.251, 10.452, 24.736], [8.388, 7.538, 19.563], [0.003, 7.692, 22.975], [6.755, 10.096, 15.546], [4.578, 9.531, 16.636], [8.75, 10.452, 24.74], [3.283, 10.419, 20.594], [8.753, 1.324, 23.265], [3.502, 9.159, 24.363], [10.464, 0.162, 20.564], [1.752, 8.013, 24.794], [8.938, 3.986, 20.482], [8.863, 6.496, 21.2], [7.004, 10.409, 22.779], [3.501, 7.685, 22.978], [1.561, 6.58, 21.092], [5.094, 7.151, 17.616], [5.094, 2.017, 16.522], [6.964, 4.603, 20.674], [0.002, 2.444, 22.972], [1.764, 2.485, 18.95], [7.985, 8.202, 17.453], [7.003, 7.686, 22.976], [8.749, 5.202, 24.737], [9.794, 6.823, 16.747], [1.423, 9.275, 20.24], [9.022, 9.448, 19.801], [5.252, 2.76, 24.789], [3.498, 5.159, 22.784], [0.083, 5.188, 20.556], [1.726, 1.206, 21.096], [7.0, 5.16, 22.781], [3.501, 2.436, 22.976], [5.25, 5.201, 24.739], [3.501, 3.908, 24.367], [8.754, 2.76, 24.793], [1.749, 1.325, 23.261], [3.377, 6.108, 19.421], [5.252, 8.011, 24.79], [7.002, 3.908, 24.365], [1.752, 5.203, 24.746], [8.672, 6.616, 15.054], [5.167, 0.45, 15.778], [10.471, 9.347, 14.463], [1.904, 7.533, 17.992], [7.34, 6.547, 13.903], [7.789, 2.233, 11.893], [5.237, 2.176, 18.787], [2.184, 1.928, 13.214], [2.472, 8.751, 16.368], [3.972, 5.027, 16.188], [0.064, 3.074, 14.217], [3.474, 2.995, 15.384], [10.046, 6.647, 18.885], [0.123, 8.62, 16.071], [9.068, 4.164, 15.243], [6.59, 8.579, 20.149], [7.032, 3.387, 18.977], [7.562, 10.102, 13.899], [6.952, 6.092, 19.323], [8.653, 0.197, 17.046], [5.866, 4.525, 12.984], [3.237, 7.284, 15.066], [3.769, 8.571, 20.039], [10.433, 1.353, 18.882], [9.101, 10.409, 14.705], [8.715, 4.972, 17.24], [0.595, 5.569, 16.094], [2.24, 5.29, 17.535], [3.49, 3.61, 18.927], [2.164, 7.67, 19.767]]}, "structure_after_r2SCAN": {"cell_angstrom": [10.5, 10.5, 30.0], "elements": "Si O Si Si Si O O O O Si O O Si O O O O O Si O O Si O O Si Si O Si O Si O O O O Si O O Si O Si O O O Si Si O Si Si Si O Si O O O Si O O O O O O O O Si O O O O O Si O O O Hf Hf Hf Hf Hf Hf O Hf O Hf O O O O O Hf Hf O O O O Hf O O O Hf O O O O O Hf O O O O Hf Hf Hf Hf O O O O O O O O Hf O Hf O O O Hf O O O O Hf O O O O Hf O Hf O O Hf O O Al Al O Al O Ho O Ho O O Ho O O Ho O O Al O Ho Al O O O O O O Ho O Al", "tags": "111101100011101111100011001001100010010001111001001111000110010000110111121221211111212122211222211112121211212212112211112112211122112222221222111111111111111111111111111111", "positions_angstrom": [[0.593, 2.722, 12.864], [8.48, 10.296, 11.852], [8.778, 8.705, 12.066], [2.144, 7.044, 9.441], [8.864, 7.868, 6.365], [10.336, 1.662, 11.888], [1.246, 5.744, 9.887], [5.533, 2.681, 6.703], [7.373, 4.471, 6.063], [2.384, 2.802, 8.918], [2.909, 9.94, 12.378], [9.457, 4.257, 10.319], [5.544, 6.811, 10.99], [10.433, 10.126, 8.594], [3.946, 9.733, 10.017], [8.814, 1.316, 9.754], [8.796, 8.027, 10.58], [3.301, 1.762, 9.738], [7.808, 7.454, 9.404], [9.747, 3.645, 5.414], [7.304, 3.575, 8.507], [9.928, 2.061, 5.794], [6.309, 7.801, 9.928], [1.366, 10.094, 14.521], [4.35, 5.27, 8.823], [6.373, 3.944, 7.213], [2.135, 8.005, 10.736], [0.784, 9.171, 7.581], [3.167, 4.187, 8.703], [3.994, 6.094, 14.809], [0.976, 4.079, 12.016], [6.188, 0.344, 5.684], [8.029, 0.079, 7.529], [1.421, 7.861, 8.267], [0.573, 4.39, 10.486], [2.064, 2.247, 7.455], [4.922, 0.519, 8.037], [6.158, 1.728, 11.985], [10.311, 8.581, 6.444], [8.949, 4.845, 6.196], [3.718, 6.763, 8.902], [4.177, 5.183, 13.495], [10.103, 8.539, 12.93], [8.513, 4.542, 9.045], [4.499, 0.677, 9.587], [1.906, 10.106, 6.898], [2.13, 1.106, 6.322], [8.879, 1.286, 11.352], [5.07, 1.144, 6.536], [5.334, 5.141, 7.554], [3.377, 8.887, 11.257], [7.485, 8.392, 13.111], [5.722, 1.126, 10.528], [7.76, 5.866, 9.494], [7.746, 10.481, 5.924], [3.649, 1.097, 5.738], [9.071, 6.394, 5.69], [5.089, 5.365, 10.292], [6.15, 0.578, 13.102], [9.815, 1.931, 7.423], [0.899, 1.515, 5.323], [3.704, 0.729, 14.556], [9.45, 4.824, 7.752], [9.256, 0.728, 8.362], [8.181, 7.773, 7.85], [7.981, 8.925, 5.484], [6.42, 6.157, 12.203], [5.279, 3.0, 12.356], [8.751, 1.072, 5.206], [2.465, 0.357, 13.612], [4.471, 7.784, 11.722], [1.023, 3.091, 9.65], [1.635, 2.836, 16.854], [6.433, 9.132, 24.232], [4.607, 7.165, 19.408], [8.183, 6.548, 23.133], [4.68, 1.296, 23.13], [3.067, 4.585, 20.643], [4.681, 6.545, 23.134], [5.55, 6.914, 14.887], [8.435, 3.409, 18.25], [6.604, 0.578, 18.482], [6.611, 10.423, 20.364], [8.373, 2.336, 16.555], [1.18, 10.427, 24.601], [8.153, 1.085, 21.047], [-0.564, 5.139, 22.654], [1.189, 3.794, 20.695], [-0.568, 9.135, 24.232], [1.181, 6.546, 23.137], [9.928, 10.388, 22.648], [4.674, 6.065, 21.083], [2.691, 0.9, 18.796], [2.93, 10.384, 22.646], [-0.568, 3.882, 24.234], [6.433, 2.409, 22.842], [1.179, 2.733, 24.658], [4.772, 3.507, 20.729], [5.811, 8.182, 16.465], [-0.03, 4.1, 18.593], [7.034, 4.715, 14.031], [8.183, 7.984, 24.66], [4.691, 0.691, 20.706], [4.681, 10.425, 24.603], [7.832, 7.479, 19.434], [-0.567, 7.665, 22.842], [6.418, 10.064, 15.53], [4.228, 9.526, 16.647], [8.18, 10.425, 24.607], [2.727, 10.356, 20.45], [8.183, 1.297, 23.132], [2.932, 9.132, 24.231], [9.904, 0.116, 20.461], [1.181, 7.986, 24.661], [8.441, 3.934, 20.35], [8.206, 6.376, 21.069], [6.434, 10.382, 22.647], [2.931, 7.658, 22.845], [1.033, 6.554, 20.972], [4.548, 7.126, 17.433], [4.671, 1.995, 16.559], [6.482, 4.617, 20.541], [-0.569, 2.416, 22.84], [1.248, 2.439, 18.888], [7.608, 8.153, 17.393], [6.432, 7.659, 22.843], [8.178, 5.174, 24.604], [9.58, 6.856, 16.758], [0.85, 9.227, 20.065], [8.458, 9.355, 19.838], [4.682, 2.733, 24.657], [2.928, 5.132, 22.651], [-0.424, 5.139, 20.442], [1.168, 1.165, 20.942], [6.429, 5.133, 22.649], [2.931, 2.41, 22.843], [4.68, 5.174, 24.606], [2.93, 3.881, 24.234], [8.183, 2.733, 24.66], [1.179, 1.298, 23.129], [2.824, 6.052, 19.269], [4.682, 7.984, 24.657], [6.432, 3.88, 24.232], [1.181, 5.176, 24.613], [8.456, 6.667, 15.03], [4.863, 0.434, 15.84], [10.219, 9.388, 14.468], [1.31, 7.364, 17.799], [7.121, 6.57, 13.914], [7.714, 2.261, 11.868], [4.754, 2.156, 18.787], [1.991, 1.911, 13.275], [2.189, 8.651, 16.317], [3.556, 4.955, 15.922], [-0.184, 3.097, 14.161], [3.09, 2.867, 15.368], [9.584, 6.645, 18.894], [-0.137, 8.656, 16.05], [8.838, 4.227, 15.205], [6.004, 8.545, 19.951], [6.52, 3.408, 18.84], [7.285, 10.08, 13.927], [6.381, 6.062, 19.146], [8.32, 0.272, 17.025], [5.7, 4.565, 12.904], [2.94, 7.295, 14.916], [3.17, 8.534, 19.788], [9.898, 1.252, 18.718], [8.819, 10.416, 14.717], [8.332, 5.018, 17.185], [0.21, 5.482, 16.013], [1.883, 5.146, 17.39], [2.985, 3.56, 18.838], [1.564, 7.605, 19.592]]}, "notes_on_the_results": {"known_limit": "Where our DFT code holds a lanthanide's 4f shell in the core, it uses pslibrary's PAW files with an added f projector. That projector was set by agreement with VASP, so a repeat in VASP isn't wholly independent. "}, "run_times": ["melt and quench of 2 cells with the learned potential PET-MAD, 64 runs (174 atoms): 2,247 to 5,195 s each on 4 vCPUs (AMD EPYC, Intel Xeon).", "r²SCAN relaxation in our DFT code, 128 runs (174 atoms): 154 to 872 s each on 16 vCPUs (AMD EPYC, Intel Xeon).", "HSE06 single point in our DFT code, 4 runs (174 atoms): 819 to 1,365 s each on 16 vCPUs (AMD EPYC, Intel Xeon)."]}